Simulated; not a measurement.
{"formula": "HgSb4S8", "space_group": "C2/c", "property": "a calculation that gave no result", "of": "the electronic and static permittivities, Born charges and optical vibrations at Γ", "method": {"name": "the dielectric response, starting from the crystal as relaxed in PBE0", "program": "our DFT code", "in_general": "Perturbation theory gives the electronic permittivity and, except in most magnets, the Born charges. Where it can't take the ground state's functional, another stands in. Harmonic vibrations give the ions' part. Against measurements, r²SCAN's electronic permittivity was typically 5% off (HSE06's 2%), at worst 31% high or 66% low, and the top frequency 3%. Across 120 crystals, r²SCAN's static permittivity was typically 4% off below 20, and 21% above. Our DFT code gives the electrons' response and force constants. A repeat uses VASP. Our own scripts take slopes where runs give only forces or Berry phases, impose symmetry and sum rules, find the modes, and apply Gonze and Lee's formulas."}, "notes": ["Its times may leave out other runs that it had begun."], "structure": {"cell": {"a": 22.231, "b": 4.189, "c": 30.355, "beta": 103.35}, "sites": [["Hg", "4a", 0, 0, 0], ["Hg", "4e", 0, 0.5052, 0.25], ["Sb", "8f", 0.0697, 0.1154, 0.8684], ["Sb", "8f", 0.0708, 0.3857, 0.1179], ["Sb", "8f", 0.2165, 0.4087, 0.0434], ["Sb", "8f", 0.2173, 0.1473, 0.792], ["S", "8f", 0.0381, 0.0199, 0.6707], ["S", "8f", 0.0367, 0.4815, 0.4214], ["S", "8f", 0.09, -0.0075, 0.5584], ["S", "8f", 0.0885, 0.4992, 0.3095], ["S", "8f", 0.1845, 0.4524, 0.2297], ["S", "8f", 0.1852, 0.0241, 0.9797], ["S", "8f", 0.2233, 0.0274, 0.6485], ["S", "8f", 0.2234, 0.481, 0.8986]], "relaxed_in": "PBE0", "starting_structure": "a measured one from the Crystallography Open Database"}, "notes_on_the_results": {"notes": ["It was stopped before it finished."]}, "run_times": {"this_calculation": ["Our DFT code, PBE0 DFPT Γ-point phonons with their ground state, unfinished (52 atoms, 12 k-points): 13 h on 32 vCPUs (AMD EPYC)."]}}